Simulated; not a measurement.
{"formula": "Ca(OH)Cl·4H2O", "space_group": "P-1", "property": "relaxed structure and formation energy", "method": {"name": "r²SCAN+rVV10", "program": "dft", "known_error": "On layered crystals in our tests, it missed measured formation enthalpies by 0.08 eV per atom and volumes by 1.9% on average. Its competing phases and elements may have used any of our builds. Put on one zero, their energies agreed within 0.13 meV per atom in nine of ten, but about one magnetic run in fifty ended in another state."}, "notes": ["The hull is built from a list of measured and predicted phases of these elements, in the same method. Most of those were relaxed by a learned potential and then loosely by DFT, which in a few left the potential's cell as it was.", "The formation energy leaves out zero-point energy, which matters with so much hydrogen.", "A label such as O1 counts that element's sites, in the structure's order.", "The formation energy is relative to fcc Ca, O₂ molecules, H₂ molecules and Cl₂ molecules.", "Our list of phases has no other structure of this formula, so none was compared.", "The gap in r²SCAN+rVV10 is typically 20 to 30% too narrow, by our tests."], "structure": {"cell": {"a": 5.604, "b": 7.389, "c": 7.394, "alpha": 86.84, "beta": 71.74, "gamma": 85.98}, "sites": [["Ca", "2i", 0.1705, 0.476, 0.213], ["O", "2i", 0.125, 0.6593, 0.925], ["O", "2i", 0.1676, 0.657, 0.5032], ["O", "2i", 0.1915, 0.3062, 0.6964], ["O", "2i", 0.4553, 0.3096, 0.3463], ["O", "2i", 0.4618, 0.3362, 0.9209], ["H", "2i", 0.0557, 0.7843, 0.9341], ["H", "2i", 0.1161, 0.1878, 0.7234], ["H", "2i", 0.1279, 0.7818, 0.4681], ["H", "2i", 0.2968, 0.3085, 0.5555], ["H", "2i", 0.2932, 0.6676, 0.8217], ["H", "2i", 0.3149, 0.6678, 0.5493], ["H", "2i", 0.3639, 0.3238, 0.8305], ["H", "2i", 0.4315, 0.1854, 0.3221], ["H", "2i", 0.463, 0.7858, 0.0703], ["Cl", "2i", 0.1637, 0.0072, 0.2129]], "relaxed_in": "r²SCAN+rVV10", "before_relaxation": {"source": "a guess, made by putting other elements into another crystal's structure, and relaxing or resizing it with learned potentials", "space_group": "P-1", "cell": {"a": 5.72, "b": 7.244, "c": 7.463, "alpha": 89.55, "beta": 71.78, "gamma": 87.82}, "sites": [["Ca", "2i", 0.1724, 0.4551, 0.212], ["O", "2i", 0.1354, 0.6571, 0.9326], ["O", "2i", 0.1714, 0.6591, 0.503], ["O", "2i", 0.1802, 0.3142, 0.6942], ["O", "2i", 0.458, 0.3149, 0.3482], ["O", "2i", 0.4673, 0.3341, 0.9084], ["H", "2i", 0.0901, 0.7862, 0.9625], ["H", "2i", 0.1057, 0.1932, 0.7142], ["H", "2i", 0.1353, 0.7869, 0.4781], ["H", "2i", 0.2875, 0.3175, 0.557], ["H", "2i", 0.2962, 0.662, 0.8266], ["H", "2i", 0.3174, 0.6653, 0.5488], ["H", "2i", 0.3661, 0.3245, 0.8221], ["H", "2i", 0.437, 0.1861, 0.3252], ["H", "2i", 0.4583, 0.7895, 0.0929], ["Cl", "2i", 0.1598, 0.0211, 0.2106]]}}, "values": {"formation_energy_eV_per_atom": -1.408, "energy_above_hull_meV_per_atom": 0, "cohesive_energy_eV_per_atom": 3.83, "band_gap_eV": 5.3, "gap_is_direct": true, "least_direct_gap_eV": 5.3, "density_g_per_cm3": 1.89, "volume_Å3_per_atom": 9.06, "magnetic_order": "none", "dimensions_of_bonding": 2, "is_polar": false, "nearest_neighbours_Å": {"O–H": 0.97, "H–Cl": 2.13, "Ca–O": 2.37}, "neighbours": {"Ca": "8 O at 2.37 to 2.59 Å and 1 Cl at 3.47 Å [1 more Cl at 3.92 Å]", "O1, O2 and O5": "2 H at 0.97 to 1.01 Å (103° apart) and 2 Ca at 2.47 to 2.59 Å (Ca–O–Ca 106 to 112°)", "O3": "2 H at 0.98 and 1.02 Å (106° apart) and 1 Ca at 2.44 Å", "O4": "1 H at 0.97 Å and 1 Ca at 2.37 Å", "H1, H3, H8 and H9": "1 O at 0.97 to 0.98 Å, facing 1 Cl at 2.30 to 2.42 Å (O–H···Cl 141 to 148°)", "H2": "1 O at 0.98 Å, facing 1 Cl at 2.13 Å (O–H···Cl 159°)", "H4, H5, H6 and H7": "1 O at 1.00 to 1.02 Å, facing 1 O at 1.52 to 1.72 Å (O–H···O 174 to 179°)", "Cl": "1 H at 2.13 Å (bonded to another atom) and 1 Ca at 3.47 Å"}, "lowest_mixture_of_other_formulas": [{"formula": "H2O", "space_group": "R-3", "share_of_atoms": 0.75, "formation_energy_eV_per_atom": -1.067, "structure_is_from": "the Materials Project"}, {"formula": "Ca(OH)Cl", "space_group": "P6_3mc", "share_of_atoms": 0.25, "formation_energy_eV_per_atom": -2.401, "structure_is_from": "the Materials Project"}], "energy_above_that_mixture_meV_per_atom": -7}, "notes_on_the_results": {"notes": ["DFT reaches this structure both by itself and after a learned potential has taken the relaxation's first steps. No distortion of lower symmetry was looked for, except any that an order of spins or orbitals brings, so the crystal may be unstable against one.", "Through its 8 O and 1 Cl, Ca shares edges with 3 Ca.", "The strongest bonds, judged by their lengths, form layers, and the shortest contact between those is H–Cl at 2.13 Å. Between atoms other than H it is O–Cl at 3.07 Å.", "The relaxed crystal is itself among the listed phases, one built by analogy with a form of SrO₅H₉Cl.", "No moments survive from a start with parallel spins.", "The band gap is direct, at Γ."]}, "run_times": {"relaxation_and_ground_state": ["The learned potential PET-MAD, first guess at the structure, which DFT may not use (32 atoms): 33 s on 4 vCPUs (AMD EPYC).", "r²SCAN+rVV10 single point, 2 runs (32 atoms, 36 k-points, spin-polarised): 4 s each on 16 vCPUs (AMD EPYC).", "r²SCAN+rVV10 relaxation, 4 runs (32 atoms): from 5 s (24 k-points, 7 steps) to 16 s (168 k-points, 2 steps) on 16 vCPUs, summing to 39 s.", "r²SCAN+rVV10 single point with band energies, 2 runs (32 atoms, 36 k-points): 4 s (bands at 30 k-points) and 14 s (bands at 154 k-points) on 16 vCPUs.", "Together these used 20 vCPU-minutes."]}}